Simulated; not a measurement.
{"step": "H in the O vacancy → the vacancy + H on a nearby anion, in a cell of charge +1", "site": "a vacancy of O", "place": "2.7 Å into the amorphous HfO₂ from interface 1, the upper (001) face of Si under HfO₂", "stack": "HfO₂ on Si(001)", "series": ["the reactions of one O vacancy (at O226, a vacancy of O) in a stack of HfO₂ on Si(001), by the reagent", "the step H in the O vacancy → the vacancy + H on a nearby anion, in a cell of charge +1, at the O vacancy of amorphous HfO₂ in a stack of HfO₂ on Si(001), by its depth at interface 1, the upper (001) face of Si under HfO₂"], "model": "The clean cell has 237 atoms and is 10.9 × 10.9 Å in the plane. It repeats 17 Å of Si and 14 Å of amorphous HfO₂, with no vacuum. The cell is a periodic stack of 17 Å of Si(001), at its own r²SCAN lattice in the plane, and 14 Å of amorphous HfO₂, of about 10.0 g/cm³. The channel's two faces have 24 Si–O and 4 Si–H bonds, and 2 Si–Si between their own atoms. The film has just enough oxygen to close every shell. The learned potentials NEP89 and PET-MAD melted the film and cooled it over about 160 ps, with restraints that kept the faces' chosen bonds, the layers and a small dipole, and kept it from crystallising. It was chosen from several such quenches for a clean gap and a weak field in the channel, in r²SCAN. r²SCAN made and undid 24 defects in it, to let it settle, and relaxed its atoms and its period. A real interface has many local structures, and this is only one model.", "method": "Plane-wave PAW DFT in our DFT code, with waves that fade out about a cutoff of 510 eV and end at 561, the one k-point (¼, ¼, ¼) and 0.01 eV of Gaussian smearing. A model of springs sketched routes for this step, with its possible partners and the sides from which they meet. A learned potential followed those, and proposed 4 routes. The meta-GGA r²SCAN took a single point at each one's top, and relaxed the ends of the lowest 1, with all atoms free in a fixed lattice. It ran a climbing-image nudged elastic band of five inner images on 1 of them. The screened hybrid HSE06 then relaxed that route's ends and band again. The values in the double range-separated hybrid HISS are single points on HSE06's structures. A charge's periodic images are removed by this study's own solution of Komsa and Pasquarello's model for layered dielectrics. A band edge is the bulk's in the same functional, lined up by the potential in its layer. Every functional's start, top and end were solved with a search for lower electronic states. This is one step at one site of one model, and another mechanism can be lower. The energies have no vibrations, tunnelling or temperature.", "known_errors": "Against 10 measured activation energies of H₂'s reaction with dangling bonds and of the H's loss, with zero-point terms, HSE06 was 0.35 eV off on average (16% of their size). That missed our marks, but beat predicting no change between like cases. The others' mean misses were: HISS 0.36 eV (17%), r²SCAN 0.39 eV (18%). At the Si and Ge of a channel, its barriers counted from H₂ in the gas were on average 0.33 eV too low (21%), and its energies to free an H atom 0.48 eV too high (18%). Some of the measured barriers count from H₂ dissolved in the oxide, which could move that first error by 0.1 eV (6%) either way. Those are all in Si, SiGe, SiC or SiO₂, and no other material's, passivant's or step's energy was checked. In 162 cases drawn at random, a wider search from another seed found a top over 0.1 eV lower in r²SCAN for 11, by up to 1.05 eV (65% of its barrier). In 124 cases, VASP's r²SCAN barrier on the same structures differed by 0.01 eV on average (0.9%).", "notes": ["The two paths differ in whether Hf166–O177 changes, so some of the functionals' spread may come from that."], "conventions": "The reaction energy is the end's less the start's. Each is this route's own local minimum, with the reactants or the products side by side, and their lowest form can lie well under it. Atoms keep their numbers in the clean stack, but for added ones and the site's own H, which follow those, and z runs across the layers. Each near atom is given in one periodic image, so a bond may cross the cell's edge. An IAO charge is an atom's charge in our DFT code's intrinsic atomic orbitals. This thin cell's gap is wider than the bulk's, so it can hold a carrier on atoms that it would leave in a thick layer.", "bonds_in_HSE06": {"broken": ["Hf138–H238", "Hf166–O177", "Hf166–H238", "Hf224–H238"], "formed": ["O177–H238"]}, "barrier_eV": {"HSE06": 2.67, "HISS": 2.86, "r²SCAN": 2.71}, "reverse_barrier_eV": {"HSE06": 0.92, "HISS": 1.05, "r²SCAN": 0.79}, "reaction_energy_eV": {"HSE06": 1.75, "HISS": 1.81, "r²SCAN": 1.91}, "agreement_of_the_functionals": {"spread_of_the_barrier": "0.19 eV, or 7% of HSE06's barrier", "all_give_the_reaction_energy_one_sign": true}, "paths": {"HSE06": {"distance_along_it_angstrom": [0.0, 0.74, 1.53, 2.04, 2.58, 3.13, 3.68], "uncorrected_energy_eV": [0.0, 0.56, 2.68, 2.37, 1.97, 1.77, 1.74], "lengths_angstrom": {"Hf138–H238": [2.26, 2.23, 2.12, 2.3, 2.55, 2.72, 2.8], "Hf166–O177": [2.14, 2.3, 2.28, 2.31, 2.34, 2.51, 2.91], "Hf166–H238": [2.12, 2.05, 2.1, 2.34, 2.56, 2.73, 2.88], "O177–H238": [2.43, 2.11, 1.18, 0.99, 0.97, 0.97, 0.96], "Hf224–H238": [2.16, 2.48, 3.02, 3.42, 3.89, 4.33, 4.53]}}, "r²SCAN": {"distance_along_it_angstrom": [0.0, 0.49, 1.11, 1.68, 2.24, 2.87, 3.44], "uncorrected_energy_eV": [0.0, 0.17, 1.27, 2.71, 2.37, 1.97, 1.9], "lengths_angstrom": {"Hf138–H238": [2.26, 2.26, 2.16, 2.13, 2.36, 2.65, 2.78], "Hf166–H238": [2.12, 2.07, 2.04, 2.12, 2.39, 2.66, 2.81], "O177–H238": [2.44, 2.35, 1.85, 1.17, 0.99, 0.97, 0.97], "Hf224–H238": [2.17, 2.31, 2.8, 3.17, 3.61, 4.17, 4.48]}}}, "hydrogen's_vibrations_in_r²SCAN": {"moving_atoms_with_all_others_held": ["H238"], "harmonic_modes_per_cm": {"start": [740, 1160, 1212], "top": ["1106i", 1215, 1469], "end": [582, 782, 3576]}, "zero_point_energy_to_add_eV": {"barrier": {"H": -0.026, "D": -0.019}, "reverse_barrier": {"H": -0.14, "D": -0.099}, "reaction_energy": {"H": 0.113, "D": 0.08}}}, "rates": {"about": "Estimates as (kT/h) exp(−barrier/kT), with any zero-point term above, and with no entropy or tunnelling. They are for atoms that already lie as at that end, so the supply of a reactant isn't in them. A barrier under 0.15 eV has none, nor has a path with no top between its ends, or an end that is held or that lies over a dip. The isotope ratio is from the harmonic partition functions of the modes above. An error of 0.1 eV is a factor of 18 at 125 °C, and of 6 at 400 °C.", "forward at 125 °C": {"log10_per_second": {"HSE06": -20.5, "HISS": -23.0, "r²SCAN": -21.1}, "spread_in_decades": 2.5, "rate_over_that_with_D_for_every_moving_H": 1.4}, "forward at 400 °C": {"log10_per_second": {"HSE06": -6.6, "HISS": -8.1, "r²SCAN": -6.9}, "spread_in_decades": 1.5, "rate_over_that_with_D_for_every_moving_H": 1.4}, "reverse at 125 °C": {"log10_per_second": {"HSE06": 3.0, "HISS": 1.4, "r²SCAN": 4.7}, "spread_in_decades": 3.3, "rate_over_that_with_D_for_every_moving_H": 3.9}, "reverse at 400 °C": {"log10_per_second": {"HSE06": 7.3, "HISS": 6.3, "r²SCAN": 8.3}, "spread_in_decades": 2.0, "rate_over_that_with_D_for_every_moving_H": 2.5}}, "electrons_in_HSE06": {"gap of Si, eV": 1.13, "start": {"iao_charges": {"H238": -0.33, "Hf224": 1.48, "Hf166": 1.53, "Hf138": 1.5, "O177": -0.8}}, "top": {"iao_charges": {"H238": 0.11, "Hf224": 1.34, "Hf166": 1.37, "Hf138": 1.43, "O177": -0.82}, "localised orbitals over the valence edge of Si": [{"eV": 0.04, "spin": "both", "filling": 1.0, "largest_shares": {"H238": 0.29, "O177": 0.14, "Hf224": 0.14, "Hf166": 0.09}}]}, "end": {"iao_charges": {"H238": 0.38, "Hf224": 1.28, "Hf166": 1.31, "Hf138": 1.38, "O177": -0.76}, "localised orbitals over the valence edge of Si": [{"eV": 0.3, "spin": "both", "filling": 1.0, "largest_shares": {"Hf224": 0.21, "Hf166": 0.2, "Hf138": 0.14, "O189": 0.05}}]}}, "ends_in_HSE06": {"start": [{"atom": "H238", "bonds_angstrom": {"Hf166": 2.121, "Hf224": 2.165, "Hf138": 2.256}, "bond_angles_degrees": [101.6, 107.0, 150.5]}, {"atom": "Hf224", "bonds_angstrom": {"O192": 2.021, "O164": 2.024, "O132": 2.026, "O150": 2.049, "O112": 2.144, "H238": 2.165}}, {"atom": "Hf166", "bonds_angstrom": {"O219": 2.029, "O139": 2.03, "H238": 2.121, "O177": 2.145, "O229": 2.151, "O132": 2.169, "O178": 2.544}}, {"atom": "Hf138", "bonds_angstrom": {"O144": 2.001, "O177": 2.049, "O200": 2.05, "O214": 2.203, "H238": 2.256, "O189": 2.259, "O109": 2.484, "O105": 2.811}}, {"atom": "O177", "bonds_angstrom": {"Hf138": 2.049, "Hf166": 2.145, "Hf163": 2.318}, "bond_angles_degrees": [104.2, 107.9, 133.7]}], "end": [{"atom": "H238", "bonds_angstrom": {"O177": 0.963}}, {"atom": "Hf224", "bonds_angstrom": {"O164": 2.017, "O150": 2.038, "O132": 2.05, "O192": 2.111, "O112": 2.184}}, {"atom": "Hf166", "bonds_angstrom": {"O139": 2.055, "O219": 2.057, "O132": 2.078, "O229": 2.118, "O178": 2.15}}, {"atom": "Hf138", "bonds_angstrom": {"O144": 2.007, "O200": 2.024, "O177": 2.13, "O214": 2.206, "O189": 2.248, "O109": 2.487}}, {"atom": "O177", "bonds_angstrom": {"H238": 0.963, "Hf138": 2.13, "Hf163": 2.264}, "bond_angles_degrees": [107.3, 122.8, 125.0]}]}, "near_atoms_in_HSE06_angstrom": {"start": {"H238": [-0.81, -0.7, 0.5], "O177": [0.75, 1.17, 0.55], "Hf166": [1.16, -0.81, 1.28], "Hf138": [-1.26, 1.5, 0.72], "O107": [1.5, -0.58, -2.2], "O109": [-2.63, 0.6, -1.15], "Hf224": [-1.47, -2.73, 0.17], "O112": [-0.18, -2.61, -1.54], "O139": [2.98, -0.83, 0.38], "O132": [0.34, -2.8, 1.07], "O200": [-1.13, 1.21, 2.74], "O105": [-1.08, 2.34, -1.96], "O189": [-2.98, 0.26, 1.51], "O229": [0.1, -1.2, 3.11], "O219": [2.22, 0.21, 2.68], "O214": [-0.31, 3.33, 1.51], "H113": [3.24, 1.13, -1.56], "Si102": [2.55, 0.59, -2.76], "Hf148": [-1.95, -0.84, 3.26], "O150": [-2.17, -2.48, 2.08], "Hf163": [1.71, 3.25, 0.93], "O199": [3.36, 2.04, 1.08], "O144": [-2.66, 2.9, 1.0], "O164": [-3.44, -2.29, 0.0], "O114": [0.65, 4.04, -1.0], "O178": [2.46, -2.69, 2.38], "Hf185": [4.11, 0.3, 1.85], "Hf171": [-3.47, 2.13, 2.82]}, "top, those over 0.1 Å from the start": {"H238": [0.0, 0.0, 0.0], "O177": [0.64, 0.93, 0.35], "Hf166": [1.21, -1.04, 1.35], "O112": [-0.1, -2.71, -1.53], "O132": [0.3, -2.94, 1.14], "Hf163": [1.73, 3.38, 0.92]}, "end, those over 0.1 Å from the start": {"H238": [1.18, 0.92, -0.56], "O177": [0.81, 1.42, 0.18], "Hf166": [1.23, -1.18, 1.41], "O132": [0.28, -3.02, 1.18], "O200": [-0.98, 1.11, 2.72], "O229": [0.14, -1.36, 3.22], "Hf163": [1.72, 3.35, 0.92]}}, "run_times": ["r²SCAN relaxation in our DFT code (237 atoms): 120 s on 16 vCPUs (AMD EPYC).", "r²SCAN single point with a search for lower states in our DFT code, 4 runs (237 atoms): 243 to 1,240 s each on 16 vCPUs (AMD EPYC, Intel Xeon).", "sketches of the reaction's routes from a model of springs: 5 s on 2 vCPUs (AMD EPYC).", "searches for saddles and their ends with a learned potential, and not DFT (237 atoms): 32 s on one shared H100.", "r²SCAN single point in our DFT code, 4 runs (237 atoms): 59 to 95 s each on 16 vCPUs (AMD EPYC, Intel Xeon).", "r²SCAN relaxation of a reaction's end in our DFT code, 2 runs (237 atoms): 199 to 271 s each on 16 vCPUs (Intel Xeon).", "r²SCAN elastic band in our DFT code (237 atoms): 1,503 s on 16 vCPUs (Intel Xeon).", "HSE06 relaxation in our DFT code (237 atoms): 712 s on 16 vCPUs (AMD EPYC).", "HSE06 single point with a search for lower states in our DFT code, 4 runs (237 atoms): 1,194 to 3,213 s each on 32 vCPUs (AMD EPYC, Intel Xeon).", "HSE06 relaxation of a reaction's end in our DFT code, 2 runs (237 atoms): 1,141 to 1,143 s each on 16 vCPUs (AMD EPYC, Intel Xeon).", "HSE06 elastic band in our DFT code (237 atoms): 4,600 s on 32 vCPUs (AMD EPYC).", "HISS single point with a search for lower states in our DFT code, 4 runs (237 atoms): 1,365 to 2,688 s each on 32 vCPUs (AMD EPYC, Intel Xeon).", "r²SCAN displacements of hydrogen in our DFT code, 3 runs (237 atoms): 219 to 459 s each on 16 vCPUs (AMD EPYC, Intel Xeon)."]}